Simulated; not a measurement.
{"formula": "Zn2Ga2Al3", "space_group": "P-1", "property": "optical response and colour of a metal", "method": {"name": "r²SCAN", "program": "dft", "known_error": "In our tests on 21 metals, its reflectance near 633 nm missed the measured one by 4 percentage points in the median, but by 19 to 28 in copper, TiN and AuAl₂, and in an earlier test by 38 in VN."}, "notes": ["The spectrum is that of independent particles, without local fields or spin–orbit coupling. The free electrons' damping isn't calculated, but taken as 0.1 eV. The transitions between bands are smeared by 0.1 eV, and their lifetimes, which would smooth peaks and dips, are left out.", "A reflectance is a flat surface's at normal incidence, and the colour is that of its mirror reflection in daylight. They and ε are means over polarisations. The film is free-standing and has that mean ε, and the sunlight is AM1.5G. The sphere is far smaller than the wavelength, and a value for a range is a mean over photon energy.", "The lowest plasmon is taken as the first energy at which ε₁ rises through zero with an ε₂ under 2, or under 5 if that zero is sharp. The strongest peak of energy loss can lie far higher. Over 8 eV ε₁ often grazes zero, so the plasmon can be many eV wide, and another zero could have counted. Its energy hasn't been tested against measurement.", "The remaining notes are on the crystal's structure and ground state.", "The crystal's structure is within 0.1 Å of space group C2/m."], "structure": {"cell": {"a": 4.684, "b": 4.894, "c": 6.147, "alpha": 106.16, "beta": 105.2, "gamma": 107.73}, "sites": [["Zn", "2i", 0.3807, 0.8803, 0.7618], ["Ga", "2i", 0.1214, 0.6218, 0.2443], ["Al", "1a", 0, 0, 0], ["Al", "2i", 0.2594, 0.2592, 0.5189]], "relaxed_in": "r²SCAN", "starting_structure": "a calculated one from the Alexandria database"}, "values": {"unscreened_plasma_energy_of_free_electrons_eV": 9.24, "least_unscreened_plasma_energy_over_polarisations_eV": 8.38, "polarisation_of_plasmon_and_onset": "in the direction in which the crystal conducts best", "lowest_plasmon_eV": 14.03, "interband_onset_eV": null, "reflectance_percent": {"450 nm": 84, "550 nm": 83, "633 nm": 83, "650 nm": 82}, "permittivity_at_633_nm": {"ε1": -39, "ε2": 31}, "interband_ε2": {"0.5 eV": 113, "0.75 eV": 75, "1 eV": 64, "1.25 eV": 47, "1.5 eV": 36, "2 eV": 28, "3 eV": 9.8, "5 eV": 2.2}, "plasmonic_quality_−ε1/ε2_at_633_nm": 1.3, "colour_CIELAB": {"L*": 93, "a*": 0, "b*": -1, "C*": 1}, "sunlight_absorbed_by_an_opaque_piece_percent": 15, "daylight_through_a_10_nm_film_percent": 10, "width_of_hyperbolic_range_eV": 0.0, "absorption_of_a_small_sphere_in_water_um2_per_um3": {"400 to 700 nm": 4.9, "700 to 1350 nm": 1.4}, "mean_interband_ε2_from_800_to_2500_nm": 63}, "ground_state": {"method": "r²SCAN", "program": "dft", "energy_above_hull_meV_per_atom": 93, "magnetic_order": "none"}, "notes_on_the_results": {"notes": ["The free electrons' plasma energy is 9.24 eV (10.4 at 14° from b, 8.8 at 6° from a and 8.4 nearly perpendicular to the ab plane). The plasmon is given for light polarised in the direction in which the crystal conducts best. With the transitions between bands, the lowest plasmon lies at 14.03 eV, where that polarisation's ε₁ rises through zero and ε₂, with the free electrons' part, is 0.23.", "For light polarised in the direction in which the crystal conducts best, the ε₂ of the transitions between bands is already over 1 at 0.3 eV, the lowest energy that is looked at, so no onset is given. A clear window, in which it stays under 1 just above the plasmon, is looked for only where the plasmon lies under 5 eV.", "At 633 nm, depending on the polarisation, the reflectance runs from 78 to 87%, a contrast of 9 points.", "The absorption of a small sphere of it in water has no strong, clear peak between 0.5 and 5 eV, but rises to 45 μm² per μm³ by 5 eV. The sphere's plasmon needs ε₁ near −3.5 and a small ε₂."]}, "run_times": {"this_property": ["r²SCAN single point with independent-particle optics (7 atoms, 567 k-points, 68 bands, k·p interpolation between the k-points): 74 s on 16 vCPUs (Intel Xeon)."]}}